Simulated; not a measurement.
{"material": "amorphous SiO₂/largely crystalline HfO₂ with an oxide layer of 50% Pb and 50% Ti", "family": "dipole layers between amorphous silica and largely crystalline hafnia", "design": {"dopant": "Ti", "codopant": "Pb", "share": 50}, "added_cations_1e14_per_cm2": {"Pb": 3.63, "Ti": 3.63}, "method": "Learned potentials made this structure. NEP89 quenched the two films, and PET-MAD relaxed them, and then, with every mass set to 25 u, melted the middle of the stack at 5000 K, held it at 3200 K for 4.5 ps, cooled it to 1400 K in 9 ps and then to 100 K, and relaxed it. r²SCAN at 500 eV (PAW, Γ point, dipole correction) then relaxed it for up to 12 steps, towards 0.12 eV/Å. Atoms tagged 0 stayed where the potentials put them, and those tagged 2 moved as one body. The undoped stacks' and crystalline oxides' values were calculated beforehand in the DFT code, with the same PAW files. A threshold shift is the vacuum step of a blank, which is the same stack with a layer of HfO₂, less this stack's.", "check_against_measurements": "This method missed its check: for six elements, differences between mean shifts were 0.32 V off, where 0.25 was allowed and predicting no change gives 0.44. That supports a large change's direction, and not its size. The other quantities are unchecked. No measured shift was compared for Pb. Measured with Ti alone, in other stacks: about +0.25 V for 1 nm of its oxide (Maeng et al., Applied Physics Letters 96, 082905, 2010).", "limits": "There is no silicon channel, gate metal or fixed charge, and the layer was put at the interface by hand. The potentials have no explicit long-range electrostatics. PET-MAD's energies favour large dipoles more than r²SCAN's do, so it probably exaggerates differences between layers. The slab's free faces can set its gap. The melt's height is fixed by an assumed volume for each oxide, which the added thickness mostly repeats.", "note": "This is one small glass. Its step scatters from glass to glass by 0.6 to 1.2 V, depending on the layer, so only the mean of many is a prediction. A state's shares are as the DFT code divides it among the atoms, and another division would give other shares.", "zero_of_the_shifts": "The blank only adds HfO₂ to HfO₂, which should shift nothing, yet its vacuum step lies 0.26 ± 0.05 V from that of the stack with no layer, for an unknown cause. So the zero of these shifts is unsure by about that much, and those from the blank were mostly more negative than the measured ones.", "threshold_shift_of_all_cells_V": {"mean": -0.456, "standard_error": 0.061, "cells": 127, "mean_from_the_stack_with_no_layer": -0.196}, "r2SCAN": {"vacuum_step_hafnia_less_silica_eV": -1.511, "slab_gap_eV": 2.735, "highest_filled_state_shares": {"O": 0.73, "Si": 0.04, "Hf": 0.0, "Pb": 0.22, "Ti": 0.01}, "lowest_empty_state_shares": {"O": 0.21, "Si": 0.0, "Hf": 0.05, "Pb": 0.0, "Ti": 0.74}, "threshold_shift_V": 0.281, "largest_force_left_eV_per_angstrom": 0.326, "dopants": {"Pb": {"effective_coordination_number": 2.22, "oxygen_bond_angstrom": 2.262, "share_of_its_oxygens_on_Si": 0.6, "share_of_its_oxygens_on_Hf": 0.5}, "Ti": {"effective_coordination_number": 4.14, "oxygen_bond_angstrom": 1.854, "share_of_its_oxygens_on_Si": 0.25, "share_of_its_oxygens_on_Hf": 0.75}}, "Si_O_Si_bridges": 41, "oxygens_on_one_Si": 14, "O_O_bonds": 0}, "structure_from_the_learned_potentials": {"cell_angstrom": [10.5, 10.5, 29.0], "elements": "O Si O O Si Si O O O O O Si O Si O Si O O Si O O O O Si Si O Si O Si O Si O O O Si Si O O Si O O O Si O Si O Si Si Si O O O Si Si O O O Si O O O O O O O Si O O O O O O O O O Hf Hf O O O O O O O O Hf O O O O O O O Hf O O O O O O Hf Hf O O O O Hf O Hf Hf O O O Hf Hf O O O O Hf O O O Hf O Hf O O O Hf Hf Hf O Hf O Hf O Hf Hf Hf Hf O O Hf Pb Ti O O O Ti Pb O O O Ti Ti O O O Pb O O Pb O", "tags": "10000011001001100010110110111100101010111001000100110000111000100000101021221112222212211222121221111221111112211112122111212222222222111122111111111111111111111111", "positions_angstrom": [[8.443, 9.159, 9.407], [5.124, 1.172, 6.029], [5.323, 3.706, 8.367], [8.865, 1.651, 5.732], [7.66, 2.62, 6.251], [10.136, 1.412, 6.702], [5.972, 3.506, 12.269], [0.241, 8.564, 12.276], [8.237, 4.099, 5.999], [4.528, 6.225, 8.373], [2.879, 8.28, 12.719], [8.641, 9.618, 7.859], [7.549, 8.554, 5.008], [2.961, 1.501, 12.693], [2.634, 2.791, 11.786], [0.167, 6.698, 8.393], [8.772, 8.165, 7.157], [3.753, 8.69, 8.834], [2.9, 10.082, 9.27], [9.89, 0.076, 7.581], [1.039, 2.462, 9.849], [7.098, 1.038, 12.373], [0.75, 8.021, 7.597], [9.254, 5.621, 10.413], [1.748, 9.152, 11.97], [2.434, 0.303, 7.893], [7.609, 7.977, 10.205], [7.817, 6.316, 10.015], [2.59, 2.571, 10.181], [3.206, 3.958, 9.572], [5.025, 7.752, 8.418], [9.002, 6.321, 5.189], [5.955, 1.878, 10.137], [10.246, 2.674, 7.731], [10.018, 2.684, 9.362], [6.013, 2.256, 8.564], [3.292, 1.061, 9.985], [3.163, 4.462, 6.97], [9.303, 6.556, 17.658], [8.858, 6.135, 16.144], [8.011, 8.249, 11.734], [3.552, 1.296, 5.649], [1.809, 5.321, 6.668], [4.555, 1.239, 12.526], [9.44, 5.14, 6.217], [1.423, 5.681, 8.221], [2.34, 0.419, 6.283], [1.273, 2.165, 15.198], [8.935, 7.883, 5.549], [7.305, 10.165, 7.135], [1.882, 9.376, 10.334], [2.307, 5.365, 15.837], [4.047, 4.688, 8.362], [1.264, 8.144, 6.048], [5.156, 1.198, 7.667], [0.493, 4.634, 5.947], [6.087, 8.046, 9.622], [5.924, 1.944, 11.808], [9.491, 4.162, 9.843], [9.471, 5.82, 7.695], [0.996, 1.225, 5.877], [10.416, 8.448, 5.144], [9.4, 5.682, 12.011], [2.024, 6.709, 5.801], [6.22, 2.295, 5.539], [6.49, 9.203, 6.086], [7.465, 2.416, 7.855], [5.609, 8.139, 6.942], [10.304, 6.799, 9.933], [2.268, 9.375, 5.761], [9.06, 1.578, 9.956], [5.518, 10.246, 5.352], [4.41, 5.016, 23.942], [0.18, 4.797, 20.284], [6.895, 10.265, 22.175], [8.37, 3.265, 23.562], [9.628, 10.262, 19.936], [5.561, 8.46, 20.296], [4.933, 7.004, 15.11], [1.645, 3.262, 22.176], [4.413, 8.514, 23.939], [6.892, 3.266, 22.179], [9.617, 3.274, 21.974], [4.413, 1.515, 23.939], [2.675, 10.34, 18.302], [5.78, 5.016, 22.469], [4.37, 10.267, 21.982], [7.021, 8.23, 16.452], [0.011, 5.358, 17.74], [1.645, 6.762, 22.178], [1.97, 1.51, 23.99], [9.665, 1.517, 23.928], [2.647, 8.251, 16.525], [0.532, 5.012, 22.461], [7.878, 1.176, 16.984], [7.224, 8.516, 23.99], [1.97, 5.01, 23.991], [0.362, 1.522, 20.267], [7.899, 6.56, 18.537], [4.174, 4.822, 17.842], [1.534, 8.628, 18.367], [0.535, 8.511, 22.459], [4.366, 6.767, 21.984], [5.503, 5.024, 20.227], [10.18, 2.512, 17.944], [2.184, 3.472, 18.732], [1.624, 1.52, 18.555], [3.024, 8.566, 19.964], [0.35, 5.35, 15.569], [0.535, 1.511, 22.458], [7.226, 1.514, 23.989], [2.924, 5.121, 20.387], [10.209, 7.871, 17.738], [6.81, 1.396, 18.762], [4.04, 3.408, 19.855], [1.97, 8.513, 23.99], [0.066, 1.056, 15.294], [6.894, 6.765, 22.18], [1.648, 10.263, 22.173], [6.337, 4.961, 18.298], [0.106, 10.488, 18.04], [6.386, 5.108, 16.303], [9.663, 5.018, 23.935], [9.429, 3.159, 19.823], [9.665, 8.514, 23.93], [8.371, 6.763, 23.563], [4.365, 3.27, 21.984], [9.618, 6.766, 21.974], [7.223, 5.015, 23.992], [3.116, 3.261, 23.568], [8.371, 10.264, 23.56], [5.782, 1.514, 22.468], [9.621, 10.266, 21.974], [3.117, 10.261, 23.566], [0.426, 8.78, 20.202], [6.62, 8.486, 18.394], [5.529, 10.275, 18.304], [4.034, 6.839, 19.952], [3.117, 6.761, 23.568], [5.783, 8.516, 22.467], [4.152, 10.286, 19.848], [5.427, 2.85, 18.249], [7.988, 9.696, 19.078], [3.67, 6.553, 16.641], [4.269, 3.254, 16.187], [6.948, 6.697, 15.484], [0.014, 6.706, 14.2], [0.442, 3.526, 14.888], [2.336, 6.696, 18.509], [1.506, 5.089, 19.091], [9.077, 0.443, 11.818], [2.545, 1.957, 14.206], [3.107, 1.582, 20.0], [8.34, 1.484, 20.085], [9.624, 1.133, 16.878], [9.446, 7.286, 12.876], [2.095, 2.105, 16.61], [1.982, 0.21, 12.518], [7.789, 3.678, 18.863], [6.038, 5.639, 12.219], [7.627, 6.685, 13.817], [5.159, 7.0, 18.204], [3.898, 9.047, 14.513], [5.565, 1.451, 20.382]]}, "structure_after_r2SCAN": {"cell_angstrom": [10.5, 10.5, 29.0], "elements": "O Si O O Si Si O O O O O Si O Si O Si O O Si O O O O Si Si O Si O Si O Si O O O Si Si O O Si O O O Si O Si O Si Si Si O O O Si Si O O O Si O O O O O O O Si O O O O O O O O O Hf Hf O O O O O O O O Hf O O O O O O O Hf O O O O O O Hf Hf O O O O Hf O Hf Hf O O O Hf Hf O O O O Hf O O O Hf O Hf O O O Hf Hf Hf O Hf O Hf O Hf Hf Hf Hf O O Hf Pb Ti O O O Ti Pb O O O Ti Ti O O O Pb O O Pb O", "tags": "10000011001001100010110110111100101010111001000100110000111000100000101021221112222212211222121221111221111112211112122111212222222222111122111111111111111111111111", "positions_angstrom": [[8.463, 9.154, 9.401], [5.124, 1.172, 6.029], [5.323, 3.706, 8.367], [8.865, 1.651, 5.732], [7.66, 2.62, 6.251], [10.136, 1.412, 6.702], [6.29, 3.514, 12.165], [0.552, 8.699, 12.432], [8.237, 4.099, 5.999], [4.528, 6.225, 8.373], [3.252, 8.505, 12.774], [8.641, 9.618, 7.859], [7.549, 8.554, 5.008], [3.185, 1.66, 12.762], [2.729, 2.854, 11.797], [0.167, 6.698, 8.393], [8.772, 8.165, 7.157], [3.753, 8.69, 8.834], [2.976, 10.135, 9.272], [9.89, 0.076, 7.581], [1.086, 2.437, 9.872], [7.239, 0.966, 12.348], [0.75, 8.021, 7.597], [9.251, 5.601, 10.415], [2.033, 9.323, 12.096], [2.434, 0.303, 7.893], [7.626, 7.946, 10.173], [7.825, 6.279, 9.937], [2.636, 2.596, 10.194], [3.202, 3.994, 9.575], [5.025, 7.752, 8.418], [9.002, 6.321, 5.189], [6.053, 1.843, 10.114], [10.246, 2.674, 7.731], [10.065, 2.667, 9.37], [6.013, 2.256, 8.564], [3.392, 1.133, 9.941], [3.163, 4.462, 6.97], [10.234, 7.05, 17.876], [9.884, 6.854, 16.289], [8.068, 8.184, 11.681], [3.552, 1.296, 5.649], [1.809, 5.321, 6.668], [4.741, 1.326, 12.48], [9.44, 5.14, 6.217], [1.423, 5.681, 8.221], [2.34, 0.419, 6.283], [2.009, 2.505, 15.48], [8.935, 7.883, 5.549], [7.305, 10.165, 7.135], [2.05, 9.508, 10.458], [3.049, 6.122, 15.858], [4.047, 4.688, 8.362], [1.264, 8.144, 6.048], [5.156, 1.198, 7.667], [0.493, 4.634, 5.947], [6.105, 8.047, 9.602], [6.136, 1.946, 11.762], [9.561, 4.154, 9.856], [9.471, 5.82, 7.695], [0.996, 1.225, 5.877], [10.416, 8.448, 5.144], [9.188, 5.637, 12.038], [2.024, 6.709, 5.801], [6.22, 2.295, 5.539], [6.49, 9.203, 6.086], [7.465, 2.416, 7.855], [5.609, 8.139, 6.942], [10.322, 6.779, 9.963], [2.268, 9.375, 5.761], [9.1, 1.566, 9.95], [5.518, 10.246, 5.352], [5.295, 5.51, 24.234], [1.099, 5.223, 20.525], [7.78, 10.759, 22.467], [9.255, 3.76, 23.853], [10.538, 10.703, 20.238], [6.428, 8.933, 20.596], [5.796, 7.505, 15.331], [2.53, 3.756, 22.468], [5.297, 9.008, 24.231], [7.777, 3.76, 22.471], [10.502, 3.768, 22.266], [5.298, 2.009, 24.231], [3.571, 10.858, 18.634], [6.665, 5.51, 22.761], [5.255, 10.761, 22.274], [7.83, 8.798, 16.76], [0.88, 5.804, 17.952], [2.53, 7.256, 22.47], [2.855, 2.004, 24.281], [10.55, 2.011, 24.22], [3.484, 8.844, 16.82], [1.416, 5.507, 22.753], [8.687, 1.578, 17.328], [8.109, 9.01, 24.282], [2.854, 5.504, 24.283], [1.23, 2.04, 20.56], [8.796, 6.978, 18.705], [5.086, 5.359, 17.73], [2.447, 9.106, 18.644], [1.419, 9.005, 22.75], [5.251, 7.262, 22.275], [6.361, 5.507, 20.444], [11.042, 2.986, 18.247], [3.179, 3.955, 18.874], [2.5, 2.021, 18.855], [3.92, 9.036, 20.232], [1.127, 5.824, 15.639], [1.42, 2.006, 22.75], [8.11, 2.008, 24.281], [3.806, 5.571, 20.608], [11.137, 8.348, 18.102], [7.645, 2.001, 19.046], [4.925, 3.848, 20.198], [2.855, 9.007, 24.281], [0.791, 1.426, 15.635], [7.779, 7.259, 22.471], [2.532, 10.757, 22.465], [7.179, 5.474, 18.456], [1.004, 10.967, 18.363], [7.486, 5.671, 16.501], [10.548, 5.512, 24.227], [10.268, 3.631, 20.106], [10.55, 9.008, 24.222], [9.256, 7.258, 23.854], [5.25, 3.765, 22.276], [10.502, 7.26, 22.266], [8.108, 5.509, 24.284], [4.0, 3.755, 23.86], [9.256, 10.758, 23.851], [6.667, 2.009, 22.76], [10.506, 10.76, 22.266], [4.002, 10.755, 23.857], [1.353, 9.266, 20.542], [7.478, 8.976, 18.717], [6.449, 10.791, 18.668], [4.917, 7.302, 20.235], [4.002, 7.255, 23.86], [6.668, 9.01, 22.759], [5.017, 10.777, 20.151], [6.203, 3.376, 18.496], [8.962, 9.932, 19.474], [4.469, 7.117, 16.812], [5.067, 3.606, 16.412], [7.772, 7.333, 15.737], [0.575, 6.441, 13.86], [1.243, 3.914, 15.321], [3.244, 7.146, 18.751], [2.381, 5.534, 19.279], [9.163, 0.274, 11.704], [3.054, 2.196, 14.29], [3.936, 2.073, 20.347], [9.205, 1.921, 20.316], [10.438, 1.571, 17.236], [9.862, 7.308, 12.871], [2.953, 2.442, 16.814], [2.202, 0.367, 12.692], [8.586, 4.107, 19.134], [6.724, 5.571, 12.413], [8.541, 7.531, 14.109], [6.031, 7.45, 18.485], [4.525, 9.382, 14.343], [6.405, 2.028, 20.675]]}, "run_times": ["melt and quench of 2 cells with the learned potential PET-MAD, 64 runs (164 atoms): 3,334 to 6,077 s each on 4 vCPUs (AMD EPYC).", "r²SCAN relaxation, 127 runs (164 atoms): 115 to 1,108 s each on 16 vCPUs (AMD EPYC, Intel Xeon).", "HSE06 single point, 4 runs (164 atoms): 477 to 693 s each on 16 vCPUs (AMD EPYC)."]}